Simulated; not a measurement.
{"formula": "TlMoHBr6", "space_group": "C2", "property": "refractive index and optical absorption", "method": {"name": "r²SCAN+U+rVV10 by independent particles, moved to HSE06's gap, without excitons, local fields, phonons or spin–orbit coupling", "program": "dft", "known_error": "We have no test on magnets, and in our tests on 54 other crystals with direct gaps over 1.2 eV, it missed the refractive index measured below the gap by 3% on average."}, "notes": ["In a magnet one shift for all transitions is crude, and those within an ion's own shell, which colour many such crystals, are missing. With Tl, spin–orbit coupling could lower the edge by anything from almost nothing to about 1.2 eV, and no value from this spectrum is corrected for that. If p, d or f levels of Tl form a band edge, spin–orbit coupling mixes them, which can brighten a weak or forbidden transition, though not one that parity forbids, and can shrink the spread between polarisations.", "Spin–orbit coupling, which is left out, may change the gap and this spectrum.", "The onsets share the error of HSE06's gap. In our one test on a magnet of a 4d or 5d metal HSE06's gap was about 2 eV wider than the measured one, and in 44 magnetic insulators of 3d metals it missed by 0.7 eV on average.", "The remaining notes are on the crystal's structure and ground state.", "r²SCAN+U+rVV10 can choose the wrong magnetic order, or give one to a crystal that really has none."], "caution": "The crystal's structure or ground state is in some doubt; see the notes after the results.", "structure": {"cell": {"a": 6.924, "b": 12.813, "c": 6.562, "beta": 112.99}, "sites": [["Tl", "2a", 0, 0, 0], ["Mo", "2a", 0, 0.3086, 0], ["H", "2b", 0, 0.3092, 0.5], ["Br", "4c", 0.2131, 0.3018, 0.7438], ["Br", "4c", 0.237, 0.4542, 0.2486], ["Br", "4c", 0.2446, 0.6693, 0.7508]], "relaxed_in": "r²SCAN+U+rVV10 (U = 2.7 eV on Mo)", "starting_structure": "a calculated one from the Alexandria database"}, "values": {"refractive_index_at_long_wavelengths": 2.3, "electronic_permittivity": 5.28, "refractive_index_at_589_nm": 1.81, "refractive_index_at_589_nm_by_polarisation": {"at 8° from a": 1.2, "along b": 1.88, "nearly perpendicular to the ab plane": 2.35}, "birefringence_at_long_wavelengths": 0.127, "birefringence_at_589_nm": 1.151, "abbe_number": null, "onset_of_direct_absorption_at_1_per_μm_eV": 1.17, "onset_above_band_gap_eV": 0.05, "onset_of_direct_absorption_at_10_per_μm_eV": 1.74, "direct_absorption_at_589_nm_per_μm": 15, "efficiency_of_an_ideal_solar_cell_0.5_μm_thick_by_direct_absorption_percent": 22.9}, "ground_state": {"method": "r²SCAN+U+rVV10", "program": "dft", "energy_above_hull_meV_per_atom": 69, "magnetic_order": "antiferromagnetic"}, "notes_on_the_results": {"notes": ["Every transition is moved up by 0.48 eV, which makes the least direct gap 1.17 eV, as in HSE06. The band gap in HSE06 is 1.12 eV, and without phonons nothing is absorbed between the two.", "The transition across r²SCAN+U+rVV10's least direct gap is weak: its Kane energy 2|p|²/m is 0.02 eV, as a mean over polarisations. No transition at that point up to 3.0 eV higher has a mean Kane energy of 1 eV.", "Some polarisation reaches 1 per μm at 1.17 eV, and each has done so by 1.68 eV. But they don't all reach it at once until 1.95 eV.", "Up to 8 eV, the mean ε₂, smoothed by 0.1 eV, has 5 peaks, of which the lowest in energy and the most prominent are 1.6 at 1.2 eV, 3.7 at 1.9 eV, 1.9 at 4.0 eV and 6.0 at 6.2 eV.", "Light of 589 nm lies above the direct gap, so the index there is the real part of a complex one, which we haven't tested and which can change fast with the wavelength. The mean index doesn't rise from 656 nm to 486, where it is 2.57 and 2.14, so it has no Abbe number.", "The mean indices, the absorption, its onsets and the efficiency are from n and k averaged over the three principal polarisations, whose permittivities are the eigenvalues of the complex tensor. The electronic permittivity is the mean of those eigenvalues in the static limit, and so needn't be the mean index squared. At 589 nm the three polarisations have indices of 1.20, 1.88 and 2.35, and coefficients 4πk/λ of 30, 13 and 2.0 per μm. The onsets that are given for single polarisations are for linear ones, which needn't be these. Where the polarisations differ much, a real film or powder can be far from their mean, depending on its grains' size and orientation. Strong transitions at lower photon energies push at least one polarisation's ε₁ near or below zero there. Local fields and those transitions' lifetimes would move and weaken that resonance, so the values at this wavelength are only rough.", "Sunlight (AM1.5G) offers 43.8 mA/cm² above the band gap of 1.12 eV, of which a film 500 nm thick on a mirror, with no reflection at its front, absorbs 30.4. With only the radiative loss of a perfect absorber with that gap, a film's efficiency would be 22.9%.", "The remaining notes are on the crystal's structure and ground state.", "The crystal's relaxation began in space group P1 with 9 atoms in the primitive cell, and ended within 0.03 Å of the higher symmetry of space group C2.", "The gap in r²SCAN+U+rVV10 may be too narrow, but a U on Mo or W can also open a gap in a crystal that is really a metal."]}, "run_times": {"this_property": ["HSE06 single point with band energies (18 atoms, 18 k-points, bands at 9 k-points, spin-polarised): 67 s on 32 vCPUs (Intel Xeon).", "r²SCAN+U+rVV10 single point with independent-particle optics (18 atoms, 90 k-points, 174 bands, k·p interpolation between the k-points, spin-polarised): 86 s on 16 vCPUs (AMD EPYC).", "r²SCAN+U+rVV10 single point with independent-particle optics (18 atoms, 90 k-points, 1 k-point for the optics, 39 empty bands, spin-polarised): 92 s on 16 vCPUs (Intel Xeon).", "Together these used 83 vCPU-minutes."]}}